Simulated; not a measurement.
{"formula": "Cr5Rh6As", "space_group": "Immm", "property": "magnetic ground state among collinear orders", "method": {"name": "r²SCAN", "program": "dft", "known_error": "On metals of V to Ni other than oxides and halides in our tests, it told rightly whether a magnet has a net moment or is an antiferromagnet in 82 of 96, made strong magnets' net moments 14% too large on average, and gave moments to 13 of 22 that have no magnetic order. Its competing phases and elements may have used any of our builds. Put on one zero, their energies agreed within 0.13 meV per atom in nine of ten, but about one magnetic run in fifty ended in another state."}, "notes": ["The moments are spins alone, and a site's is that within a sphere whose radius is about 0.4 of its atom's shortest bond.", "A label such as Cr1 counts that element's sites, in the structure's order.", "Plain r²SCAN's moments in the antiferromagnetic metals that we tested were about right where the measured ones are large, but 1 to 2 μB too high where those are about 2 μB or less. Plain r²SCAN also gives moments, small or large, to many metals that have no magnetic order.", "r²SCAN's large moments on Cr made several metals' volumes over 5% too large in our tests."], "caution": "Some of these results are doubtful; see the notes after them.", "structure": {"cell": {"a": 3.98, "b": 6.979, "c": 11.81}, "sites": [["Cr", "2a", 0, 0, 0], ["Cr", "4i", 0, 0, 0.3114], ["Cr", "4j", 0.5, 0, 0.1512], ["Rh", "4h", 0, 0.2188, 0.5], ["Rh", "8l", 0, 0.2674, 0.1669], ["As", "2d", 0.5, 0, 0.5]], "relaxed_in": "r²SCAN", "starting_structure": "a calculated one from the Alexandria database"}, "values": {"magnetic_order": "antiferromagnetic", "kind_of_order_is_decided_in_this_method": true, "net_moment_μB_per_formula_unit": 0.0, "site_moments_μB": {"Cr1": [2.89, -2.89], "Cr2": [2.69, -2.69], "Cr3": [2.94, -2.94], "As": [0.04, -0.04]}, "list_of_orders": [{"order": "the ground state's order (spins opposed in all of the Cr1–Cr3 pairs at 2.67 Å, all of the Cr2–Cr3 pairs at 2.75 Å and none at 3.52 Å)", "energy_meV_per_magnetic_atom": -366}, {"order": "spins opposed in half of the Cr1–Cr3 pairs at 2.67 Å, all of the Cr2–Cr3 pairs at 2.75 Å and none at 3.52 Å", "energy_meV_per_magnetic_atom": -241}, {"order": "spins opposed in all of the Cr1–Cr3 pairs at 2.67 Å, all of the Cr2–Cr3 pairs at 2.75 Å and all at 3.52 Å", "energy_meV_per_magnetic_atom": -241}, {"order": "parallel spins", "energy_meV_per_magnetic_atom": 0}]}, "ground_state": {"method": "r²SCAN", "program": "dft", "energy_above_hull_meV_per_atom": 0}, "notes_on_the_results": {"notes": ["By their coarse meshes of k-points, the list's energies can be several meV off.", "Spins are opposed in all of the Cr1–Cr3 pairs at 2.67 Å and in all of the Cr2–Cr3 pairs at 2.75 Å. The spins form alternating (100) layers, 2.0 Å apart.", "This is the lowest state found from 34 collinear starts. The list's distances and energies, per Cr, are from rougher runs with fewer k-points, on one structure close to the final one. With the two compared states relaxed and with the full k-points, this state lies 325 meV per Cr below parallel spins. The list leaves out further states, from −217 up."]}}